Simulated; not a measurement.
{"formula": "GaAlCl4", "space_group": "Pnna", "property": "refractive index and optical absorption", "method": {"name": "r²SCAN+rVV10 by independent particles, moved to HSE06's gap, without excitons, local fields, phonons or spin–orbit coupling", "program": "dft", "known_error": "In our tests on 54 crystals with direct gaps over 1.2 eV, it missed the refractive index measured below the gap by 3% on average, while Abbe numbers were about a quarter too high, and absorption near the edge was often only half the measured."}, "notes": ["The onsets rest on HSE06's gap, which is too narrow in such halides, and leave out excitons, which lower a real edge and so take back part of that error. In our tests on five, that gap lay from 1.5 eV under the measured edge of absorption to 0.3 above it.", "The remaining notes are on the crystal's structure and ground state.", "The gap of a halide in r²SCAN+rVV10 is typically 25 to 35% too narrow, by our tests."], "values": {"refractive_index_at_long_wavelengths": 1.83, "electronic_permittivity": 3.36, "refractive_index_at_589_nm": 1.88, "refractive_index_at_589_nm_by_polarisation": {"along a": 1.9, "along b": 1.87, "along c": 1.87}, "birefringence_at_long_wavelengths": 0.028, "birefringence_at_589_nm": 0.03, "abbe_number": 27, "onset_of_direct_absorption_at_1_per_μm_eV": 5.41, "onset_above_band_gap_eV": 0.16, "onset_of_direct_absorption_at_10_per_μm_eV": 5.42, "direct_absorption_at_589_nm_per_μm": 0, "efficiency_of_an_ideal_solar_cell_0.5_μm_thick_by_direct_absorption_percent": 0.0}, "structure": {"cell": {"a": 7.114, "b": 9.401, "c": 9.388}, "sites": [["Ga", "4d", 0.1673, 0.25, 0.25], ["Al", "4c", 0.25, 0, 0.6826], ["Cl", "8e", 0.0093, 0.0443, 0.8138], ["Cl", "8e", 0.1685, 0.6786, 0.9466]], "relaxed_in": "r²SCAN+rVV10", "starting_structure": "a calculated one from the Materials Project"}, "ground_state": {"method": "r²SCAN+rVV10", "program": "dft", "energy_above_hull_meV_per_atom": 30, "magnetic_order": "none"}, "notes_on_the_results": {"notes": ["Every transition is moved up by 0.61 eV, which makes the least direct gap 5.41 eV, as in HSE06. The band gap in HSE06 is 5.25 eV, and without phonons nothing is absorbed between the two.", "The transition across r²SCAN+rVV10's least direct gap, at Γ, is weak: its Kane energy 2|p|²/m is 0.60 eV, as a mean over polarisations (0.00 along a, 1.8 along b and 0.00 along c). That is summed over the 2 transitions within about 0.03 eV of the lowest. The first transition at that point whose mean Kane energy is 1 eV or more lies 0.10 eV higher. But absorption is strong just above that gap, so the transition across the least direct gap doesn't describe the edge.", "Up to 12 eV, the mean ε₂, smoothed, has peaks of 4.7 at 6.1 eV, 4.5 at 6.9 eV and 4.2 at 11.0 eV.", "The remaining notes are on the crystal's structure and ground state.", "The crystal's relaxation began in space group P2_1/c with 24 atoms in the primitive cell, and ended within 0.03 Å of the higher symmetry of space group Pnna."]}, "run_times": {"this_property": ["HSE06 single point with band energies (24 atoms, 12 k-points, bands at 9 k-points): 48 s on 16 vCPUs (AMD EPYC).", "r²SCAN+rVV10 single point with independent-particle optics, 2 runs (24 atoms, 36 k-points): 20 s (1 k-point for the optics, 64 empty bands) and 5.5 min (113 empty bands) on 16 vCPUs (AMD EPYC).", "Together these used 1.8 vCPU-hours."]}}